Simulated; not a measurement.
{"formula": "K2CaCoF6", "space_group": "P2/m", "property": "electric field gradients and quadrupole couplings", "method": {"name": "r²SCAN+U (U = 2.3 eV on Co)", "program": "dft", "known_error": "In our tests on 74 crystals, none a known magnet or with a U, 83 quadrupole couplings lay typically 10% from the measured ones, but small ones can be far off, and in four salts with nearly degenerate d orbitals Fe's Mössbauer splittings were mostly 1.6 to 3 times too large."}, "notes": ["The gradients are for atoms at rest. Vzz is the tensor's principal value of largest size. A coupling is the size of eQVzz/h, for the isotope's tabulated quadrupole moment Q (Stone, IAEA, INDC(NDS)-0833, 2021). A site's number counts its element's sites in the structure's order.", "The gradients are those of the magnetic state, whose order, uneven filling of the orbitals or slight distortion can give a site a gradient or an asymmetry that the structure's symmetry forbids. Where it makes a site's atoms differ, the largest is given. An NQR line leaves out the hyperfine field of that order, which would split it.", "The remaining notes are on the crystal's structure and ground state.", "In our tests on five chlorides and bromides, the gap in r²SCAN with a U was up to 1.5 eV too narrow. We have tested no fluoride, whose gap may be several eV too narrow.", "r²SCAN+U can choose the wrong magnetic order, or give one to a crystal that really has none.", "With a U, an order of the d orbitals can distort a crystal far more than it really does."], "caution": "Some of these results are doubtful; see the notes after them.", "values": {"sites": {"K1": {"Vzz_1e21_V_per_m2": -0.89, "asymmetry": 0.59, "isotope": "39K", "quadrupole_coupling_size_MHz": 1.29, "highest_NQR_line_MHz": 0.682}, "K2": {"Vzz_1e21_V_per_m2": -0.86, "asymmetry": 0.82, "isotope": "39K", "quadrupole_coupling_size_MHz": 1.25, "highest_NQR_line_MHz": 0.69}, "Ca": {"Vzz_1e21_V_per_m2": -1.85, "asymmetry": 0.04, "isotope": "43Ca", "quadrupole_coupling_size_MHz": 1.83, "highest_NQR_line_MHz": 0.391}, "Co": {"Vzz_1e21_V_per_m2": 9.41, "asymmetry": 0.2, "Vzz_axis": "at 58° to its shortest bond (to F)", "isotope": "59Co", "quadrupole_coupling_size_MHz": 95.6, "highest_NQR_line_MHz": 20.4}, "F1": {"Vzz_1e21_V_per_m2": -0.83, "asymmetry": 0.04}, "F2": {"Vzz_1e21_V_per_m2": 7.69, "asymmetry": 0.13}, "F3": {"Vzz_1e21_V_per_m2": 4.46, "asymmetry": 0.18}}}, "structure": {"cell": {"a": 4.29, "b": 5.966, "c": 5.959, "beta": 90.07}, "sites": [["K", "1a", 0, 0, 0], ["K", "1f", 0, 0.5, 0.5], ["Ca", "1e", 0.5, 0.5, 0], ["Co", "1g", 0.5, 0, 0.5], ["F", "1b", 0, 0.5, 0], ["F", "1c", 0, 0, 0.5], ["F", "4o", 0.4957, 0.2389, 0.738]], "relaxed_in": "r²SCAN+U (U = 2.3 eV on Co)", "starting_structure": "a calculated one, made by putting other elements into a structure from the Materials Project or the Crystallography Open Database and relaxing it with the learned potential PET-OMat"}, "ground_state": {"method": "r²SCAN+U", "program": "dft", "energy_above_hull_meV_per_atom": 32, "magnetic_order": "antiferromagnetic"}, "notes_on_the_results": {"notes": ["By Löwdin's projections, Co's d orbitals hold 7.19 electrons, and dxy + dx²−y² − (dxz + dyz)/2 − dz² is +0.33, with z along the axis of Vzz. These counts move charge from anions to cations, so they compare only between sites with like neighbours, and to about 0.03 electron. A positive imbalance makes Vzz more positive, but uneven p orbitals, which aren't counted, often outweigh it.", "Where the asymmetry is near 1, Vzz's sign and axis say little.", "The remaining notes are on the crystal's structure and ground state.", "The crystal's structure is within 0.1 Å of space group P4/mmm.", "The crystal's relaxation began in space group P4/mmm with 10 atoms in the primitive cell, and didn't keep that symmetry.", "The electrons with a U may settle in several states, and this is the lowest that a search found in this cell."]}, "run_times": {"this_property": ["r²SCAN+U single point with electric field gradients (20 atoms, 150 k-points, spin-polarised): 40 s on 16 vCPUs (Intel Xeon).", "r²SCAN+U single point (20 atoms, 150 k-points, spin-polarised): 40 s on 16 vCPUs (Intel Xeon).", "Together these used 21 vCPU-minutes."]}}